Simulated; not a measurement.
{"formula": "Li2In2SiSe6", "space_group": "Cc", "property": "relaxed structure and ground state", "method": {"name": "PBE", "program": "VASP 6.6.1", "in_general": "The crystal is relaxed with density functional theory in VASP, a plane-wave PAW code, using PBE, a GGA functional, with spin. DFT starts from a learned potential's guess (PET-MAD or PET-OMat) where that lies near the starting structure, and from the starting structure too where the guess goes far. A few collinear magnetic orders are tried wherever a moment survives, and the relaxation keeps the starting symmetry unless such an order lowers it. All this is at 0 K, for perfectly ordered crystals, without zero-point energy, spin–orbit coupling, a Hubbard U or long-range dispersion forces. VASP gives the energies, forces and stresses, and our own optimiser moves the atoms and the cell, with the stress corrected for the finite cutoff."}, "structure": {"cell": {"a": 12.859, "b": 7.529, "c": 12.814, "beta": 109.8}, "sites": [["Li", "4a", 0, 0.1034, 0], ["Li", "4a", 0.2092, 0.2994, 0.6642], ["In", "4a", 0.0195, 0.4041, 0.3104], ["In", "4a", 0.3445, 0.0667, 0.0073], ["Si", "4a", 0.2736, 0.2287, 0.2503], ["Se", "4a", 0.0163, 0.2536, 0.4948], ["Se", "4a", 0.1989, 0.2585, 0.0624], ["Se", "4a", 0.2043, 0.0212, 0.8018], ["Se", "4a", 0.2271, 0.4756, 0.3296], ["Se", "4a", 0.3943, 0.2333, 0.6201], ["Se", "4a", 0.4617, 0.2457, 0.3042]], "relaxed_in": "PBE", "starting_structure": "a measured one from the Crystallography Open Database", "before_relaxation": {"space_group": "Cc", "cell": {"a": 12.621, "b": 7.379, "c": 12.58, "beta": 109.7}, "sites": [["Li", "4a", 0, 0.099, 0], ["Li", "4a", 0.2094, 0.312, 0.6569], ["In", "4a", 0.0208, 0.4053, 0.3112], ["In", "4a", 0.3433, 0.0672, 0.0079], ["Si", "4a", 0.2745, 0.2318, 0.2524], ["Se", "4a", 0.0157, 0.2563, 0.4948], ["Se", "4a", 0.1995, 0.2632, 0.0634], ["Se", "4a", 0.2034, 0.0186, 0.8032], ["Se", "4a", 0.2287, 0.4793, 0.3331], ["Se", "4a", 0.3962, 0.2323, 0.6213], ["Se", "4a", 0.4631, 0.2473, 0.3029]]}}, "values": {"volume_Å3_per_atom": 26.53, "density_g_per_cm3": 4.24, "formation_energy_eV_per_atom": -0.757, "band_gap_eV": 1.49, "least_direct_gap_eV": 1.49, "magnetic_order": "none"}, "measured": ["Measured at an unlisted temperature: a = 12.621 Å, b = 7.379 Å, c = 12.580 Å and β = 109.70° (Yin et al., Inorganic Chemistry, 2012; COD 4329225). The relaxed volume is 5.8% larger. In the measured cell, the relaxed fractional coordinates put every atom within 0.14 Å of its measured place."], "notes_on_the_results": {"notes": ["Relaxed Li₂In₂SiSe₆: space group Cc, 22 atoms in the primitive cell, 26.53 Å³ per atom, 4.24 g/cm³", "Neighbours: Li1 has 4 Se at 2.64 to 2.70 Å [LiSe₄, with angles of 87 to 122°]. Li2 has 4 Se at 2.66 to 2.75 Å [LiSe₄, with angles of 89, 102, 116 and 122°]. In1 and In2 have 4 Se at 2.63 to 2.67 Å [InSe₄ tetrahedron, angles 92 to 118°]. Si has 4 Se (1 at 2.27, 2 at 2.28 and 1 at 2.29 Å) [SiSe₄ tetrahedron, angles 103 to 116°]. Se1 and Se5 have 2 In at 2.63 to 2.64 Å and 2 Li at 2.67 to 2.71 Å. Se2, Se3, Se4 and Se6 have 1 Si at 2.27 to 2.29 Å, 1 In at 2.64 to 2.67 Å and 1 Li at 2.64 to 2.75 Å. The shortest Li–Si distance is 3.73 Å, In–Si 3.73 Å and In–In 3.92 Å.", "DFT ends in this structure both from the starting structure and from a learned potential's guess.", "Formation energy: −0.757 eV per atom, from bcc Li (space group Im-3m), tetragonal In (space group I4/mmm), Si (space group Fd-3m) and trigonal Se (space group P3_121).", "Magnetism: no moments survive from a start with parallel spins.", "Band gap (PBE): 1.49 eV, direct, at Γ."]}, "run_times": {"this_calculation": ["The learned potential PET-MAD, first guess at the structure, which DFT may not use (22 atoms): 19 s on 4 vCPUs (AMD EPYC).", "VASP, PBE single point, 3 runs (22 atoms): from 90 s to 1.8 min (both of those: 15 k-points, spin-polarised, light settings) on 32 vCPUs (AMD EPYC), summing to 5.0 min.", "The learned potential PET-OMat, finite-difference Hessian to precondition DFT's relaxation, 2 runs (22 atoms): 17 s each on 4 vCPUs (AMD EPYC).", "VASP, PBE relaxation, 2 runs (22 atoms): 1.7 min (15 k-points, 3 steps) and 3.0 min (9 k-points, 5 steps) on 32 vCPUs (Intel Xeon).", "VASP, PBE single point with band energies (22 atoms, 18 k-points, bands at 65 k-points): 6.7 min on 32 vCPUs (AMD EPYC).", "Together these used 8.8 vCPU-hours."]}}